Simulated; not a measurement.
{"fragment": "NiCp2", "formula": "NiC10H10", "abbreviations": {"Cp": "cyclopentadienyl, C5H5"}, "face": "NiSi(010)", "about": "Part of a network of reactions for the thermal atomic layer deposition of NiSi on itself. The slab was cut from the crystal at rev-vdW-DF2's lattice (a = 5.156, b = 3.364, c = 5.600 Å), and is 6.7 Å thick, with its lowest 40% of atoms held and Ni and Si outermost. In rev-vdW-DF2 its surface energy is 16% above that of the lowest face that was tried, (111), at chemical potentials midway between those of the film's equilibria with its two neighbouring solids. In rev-vdW-DF2's tests of this slab with Cl, CO and an adatom, a finer k-mesh than the energies' moved an energy of adsorption by up to 0.01 eV (0.9%), a wider cell (where the site was the same) by 0.05 eV (3.9%), and more held layers by 0.03 eV (2.3%), where the percentages are of those energies' mean size. Large adsorbates in the wide cell also shift the top atoms sideways, by up to 0.5 Å, which those tests don't cover. ", "method": "Plane-wave PAW DFT. rev-vdW-DF2 made the structures and vibrations, from starts that learned potentials proposed, and r²SCAN+rVV10, optB88-vdW and RPBE are single points on those structures. optB88-vdW is close kin to rev-vdW-DF2, so their agreement shows little, and RPBE has no dispersion, so it binds large fragments too weakly. A star marks what is adsorbed. Each fragment is alone in its cell on a clean face, where a film that grows is crowded and rough. Energies are electronic, with no zero-point energy unless they say so. The slab is Ni60Si60, with its lowest 48 atoms held, in a cell of 1.73 nm² by 25 Å, with a dipole correction. Its k-mesh is 2×2 shifted for structures and 3×3 shifted for energies, which are extrapolated from a Gaussian smearing of 0.2 eV. Each energy had a search for lower electronic states. rev-vdW-DF2's also tested for a magnet, and the other methods have spin only where it found one. Free molecules and solids were relaxed in rev-vdW-DF2 too, in cells and meshes of their own, and each method has one cutoff for them and the slab. Atoms count as bonded within 1.22 times the sum of their covalent radii plus 0.1 Å, and hollows of different stacking aren't told apart. Wavenumbers are with the slab held still, so by the reduced mass the stretch of a bond to one of its atoms is too low, by up to about half where that atom is much the lighter.", "search": "The learned potential PET-MAD relaxed 112 starts, which were made by bringing the free molecule down onto the face, so a form that lies behind a barrier isn't among them. It then tried 96 changes to the lowest. Another learned potential relaxed 144 more starts. DFT relaxed 2 of the proposed structures. Its metal stayed off the slab. ", "known_errors": ["Against 9 binding energies of H, O and small molecules on Ru, Rh and Ir, derived from measurements, the mean absolute error was 0.33 eV (29% of the mean size) in rev-vdW-DF2, 0.49 (43%) in r²SCAN+rVV10, 0.33 (29%) in optB88-vdW and 0.29 (25%) in RPBE. In rev-vdW-DF2, all of them were too strong. RPBE's error is mostly that of NH₃ and two alkanes, which it binds too weakly or not at all. In rev-vdW-DF2, 7 differences between them of over 0.2 eV (0.61 on average) were 25% off, and 100% had the right sign. So rev-vdW-DF2 missed our pass mark (0.2 eV and 25%, with differences under 50% off and 85% right in sign). Trends between faces are barely tested. No measured case had a halogen, a precursor or a large ligand, or was on Mo or a compound.", "In all 26 whole reactions that were checked against tabulated enthalpies (of metal halides, carbonyls and RuO₄), all four methods put the way from the gaseous precursor to the film too far uphill, by a mean 1.6 to 1.9 eV a molecule (47% to 57% of the mean size). Their spread doesn't show this error, and how it's shared among the steps is unknown.", "A random 75 early fragments were searched again, about three times as hard and from another seed. In rev-vdW-DF2 that found a state over 0.1 eV lower (3% of a mean formation energy) in 6 of them, by at most 0.8 eV. The larger ones among them had had about 50 to 65 starts on PET-MAD, where later ones have 112."], "adsorption_energy_eV": {"reaction": "NiCp2(g) → NiCp2*", "unpaired_electrons_in_the_gas": 2, "rev-vdW-DF2": -2.11, "r²SCAN+rVV10": -2.06, "optB88-vdW": -2.07, "RPBE": -0.9, "range": "1.21 eV, 68% of their mean size (0.05 eV without RPBE)", "signs": "agree"}, "formation_energy_eV": {"reaction": "Ni(solid) + 10 CH4(g) → NiCp2* + 15 H2(g)", "rev-vdW-DF2": 10.8, "r²SCAN+rVV10": 12.0, "optB88-vdW": 10.8, "RPBE": 13.05, "range": "2.25 eV, 19% of their mean size (1.20 eV without RPBE)", "signs": "agree"}, "desorption": {"about": "Whole, by detailed balance with an ideal gas, assuming that every collision sticks with no barrier, on 15 sites a nm². It may react sooner. The adsorbate's atoms vibrate harmonically on a rigid slab, with imaginary modes and those under 50 cm⁻¹ raised to that, which understates the entropy of what is loosely bound.", "°C": [200, 300, 400], "rev-vdW-DF2_zero_point_change_on_adsorbing_eV": 0.04, "free_energy_of_adsorption_at_10_Pa_eV": {"rev-vdW-DF2": [-0.63, -0.33, -0.03], "r²SCAN+rVV10": [-0.59, -0.29, 0.01], "optB88-vdW": [-0.59, -0.29, 0.01], "RPBE": [0.58, 0.88, 1.18]}, "log10_rate_constant_per_s": {"rev-vdW-DF2": [-3.0, 0.8, 3.4], "r²SCAN+rVV10": [-2.5, 1.2, 3.8], "optB88-vdW": [-2.6, 1.2, 3.7], "RPBE": [9.9, 11.5, 12.5], "range": [12.9, 10.7, 9.1], "range_without_RPBE": [0.5, 0.4, 0.4]}}, "in_rev-vdW-DF2": {"bonded": "C to 1 Si (×2)", "bonds_to_the_slab_Å": {"C2–Si(s)": [1.97], "C4–Si(s)": [1.95]}, "own_bonds_Å": {"C2–C4": 1.56, "Ni1–C6": 1.99, "C4–C6": 1.51, "Ni1–C8": 1.93, "C6–C8": 1.45, "Ni1–C10": 2.0, "C2–C10": 1.51, "C8–C10": 1.44, "Ni1–C12": 2.08, "Ni1–C14": 2.07, "C12–C14": 1.42, "Ni1–C16": 2.12, "C14–C16": 1.44, "Ni1–C18": 2.16, "C16–C18": 1.42, "Ni1–C20": 2.1, "C12–C20": 1.44, "C18–C20": 1.43}, "bader_charge_e": -1.05, "bader_charges_e": {"Ni1": 0.57, "C2": -0.56, "C4": -0.56, "C6": -0.13, "C8": -0.17, "C10": -0.11, "C12": -0.11, "C14": -0.11, "C16": -0.11, "C18": -0.09, "C20": -0.12}, "work_function_eV": {"clean": 5.02, "with_it": 4.51}, "largest_move_of_a_slab_atom_Å": 0.31, "wavenumbers_cm-1": "24 32 43 66 77 119 143 188 243 279 321 330 424 447 490 577 584 593 640 730 742 761 780 787 803 818 820 843 859 870 873 882 903 982 995 1000 1007 1020 1036 1040 1047 1058 1108 1137 1200 1242 1244 1315 1329 1330 1340 1398 1419 2934 2979 3059 3066 3092 3132 3134 3145 3149 3158", "poses_and_their_eV_above_it_on_the_structures_mesh": [["C to 1 Si (×2)", 0.0], ["C to 1 Si (×2)", 0.09]], "structure_Å": "Ni1 0.00 0.00 4.16; C2 -1.03 1.05 1.83; H3 -1.63 1.77 2.41; C4 0.48 1.46 1.83; H5 0.65 2.45 2.27; C6 1.15 0.32 2.56; H7 2.23 0.27 2.68; C8 0.31 -0.86 2.47; H9 0.60 -1.91 2.54; C10 -1.02 -0.32 2.47; H11 -1.92 -0.93 2.51; C12 -0.87 1.13 5.68; H13 -1.54 1.97 5.51; C14 0.55 1.19 5.76; H15 1.16 2.09 5.67; C16 1.04 -0.14 6.00; H17 2.08 -0.42 6.11; C18 -0.07 -1.02 6.07; H19 -0.04 -2.09 6.22; C20 -1.25 -0.24 5.83; H21 -2.27 -0.63 5.79; Si(s) -1.98 1.02 0.11; Si(s) 1.25 1.30 0.05"}, "run_times": ["a search for a fragment's poses with the learned potential PET-MAD (141 atoms): 1,232 s on 16 vCPUs (AMD EPYC).", "relaxations with a learned potential, and not DFT (141 atoms): 48 s on one shared H100.", "rev-vdW-DF2 relaxation of a slab, 3 runs (120 to 141 atoms): 128 to 2,421 s each on 16 vCPUs (Intel Xeon).", "rev-vdW-DF2 single point on a slab, with a search for lower electronic states, 2 runs (120 atoms): 95 to 746 s each on 16 vCPUs (Intel Xeon).", "r²SCAN+rVV10 single point on a slab, with a search for lower electronic states, 2 runs (120 to 141 atoms): 472 to 629 s each on 16 vCPUs (Intel Xeon).", "optB88-vdW single point on a slab, with a search for lower electronic states, 2 runs (120 to 141 atoms): 124 to 140 s each on 16 vCPUs (AMD EPYC).", "RPBE single point on a slab, with a search for lower electronic states, 2 runs (120 to 141 atoms): 73 to 119 s each on 16 vCPUs (AMD EPYC, Intel Xeon).", "a run of the DFT code that needed more memory (141 atoms): 979 s on 16 vCPUs (Intel Xeon).", "rev-vdW-DF2 single point on a slab, with a search for lower electronic states (141 atoms): 714 s on 32 vCPUs (Intel Xeon).", "rev-vdW-DF2 force constants of an adsorbate by finite differences in the DFT code, 4 runs (141 atoms): 945 to 2,350 s each on 16 vCPUs (AMD EPYC, Intel Xeon)."]}